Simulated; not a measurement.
{"formula": "Cd3ZnF8", "space_group": "Pm-3m", "property": "Bader charges", "method": {"name": "r²SCAN, with Bader's analysis of the density", "program": "our DFT code", "known_error": "In our tests on over 100 crystals, our DFT code's and VASP's mean charges of an element differed by 0.01 e in the median, and by about 0.3 e at most, in perchlorates, where our DFT code's match a calculation with all the electrons."}, "notes": ["A Bader charge is not an oxidation state: in a salt it's usually smaller, and in an alloy it also counts how the atoms share the space.", "Our own script averages the atoms' charges, and gives any maximum of the density on a bond between two like atoms of a non-metal or metalloid to those atoms.", "The remaining notes are on the crystal's structure and ground state.", "The gap of a halide in r²SCAN is typically 25 to 35% too narrow, by our tests."], "values": {"mean_charges_e": {"Cd": 1.53, "Zn": 1.55, "F": -0.77}, "mean_basin_volumes_Å3": {"Cd": 13.4, "Zn": 9.2, "F": 12.3}}, "structure": {"cell": {"a": 5.292}, "sites": [["Cd", "3c", 0, 0.5, 0.5], ["Zn", "1a", 0, 0, 0], ["F", "8g", 0.2417, 0.2417, 0.2417]], "relaxed_in": "r²SCAN", "starting_structure": "a calculated one from the Alexandria database"}, "ground_state": {"method": "r²SCAN", "program": "our DFT code", "energy_above_hull_meV_per_atom": 51, "magnetic_order": "none"}, "run_times": {"this_property": ["Our DFT code, r²SCAN single point with Bader charges (12 atoms, 256 k-points): 12 s on 4 vCPUs (Intel Xeon)."]}}